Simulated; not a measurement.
{"material": "A free film of tetragonal (P4₂/nmc) Hf0.5Zr0.5O2 with (101) faces, 6 layers of cations thick, at its crystal's own lattice, with 2 × (H2O taken up) on each face of the cell, doped with 1 × (2 N for O and 1 O vacancy) in the cell", "series": ["A free film of tetragonal (P4₂/nmc) Hf0.5Zr0.5O2 with (101) faces, 6 layers of cations thick, at its crystal's own lattice, with both faces ended alike, doped with 1 × (2 N for O and 1 O vacancy) in the cell. What changes is the ending.", "A free film of a compound in the phase tetragonal (P4₂/nmc) with (101) faces, 6 layers of cations thick, at its crystal's own lattice, with 2 × (H2O taken up) on each face of the cell, doped with 1 × (2 N for O and 1 O vacancy) in the cell. What changes is the compound.", "A free film of Hf0.5Zr0.5O2, 6 layers of cations thick, with 4 in each, at its crystal's own lattice, with 2 × (H2O taken up) on each face of the cell, doped with 1 × (2 N for O and 1 O vacancy) in the cell. What changes is the phase and its face.", "A free film of tetragonal (P4₂/nmc) Hf0.5Zr0.5O2 with (101) faces, 6 layers of cations thick, at its crystal's own lattice, with 2 × (H2O taken up) on each face of the cell, doped with 1 × (a dopant's neutral group) in the cell. What changes is the dopant."], "method": "Plane-wave PAW DFT in VASP 6.6.1, with static nuclei and a 600 eV cutoff, on a neutral periodic film of Hf12Zr12O49H8N2 with 14 Å of vacuum and a dipole correction. It was cut from the crystal's r²SCAN+rVV10 structure (indexed on a cell of 3.580, 3.580 and 5.181 Å at 90.0°, 90.0° and 90.0°), with a face of 7.159 × 7.243 Å at 60.4°. Hf and Zr fill alternate planes, which cross the film. Energies are on a 1×2 k-mesh that is shifted off Γ. Levels are on a 2×2 one with Γ, which can miss a band's edge, and so are HSE06's energies, as differences from r²SCAN+rVV10's. One-shot HSE06 is HSE06's energy and levels on r²SCAN+rVV10's orbitals, without self-consistency. There is no vibrational energy, substrate or electrode. The cell has 24 cation sites, 4 in each layer, so the dopants aren't dilute. At each depth the learned potential PET-MAD, with an electrostatic term of ours, searched their sites and surroundings, from the undoped film's r²SCAN+rVV10 structure. The dopants stay in the named layers of cations, or for an anion beside them, and anything that only balances their charge may lie about a layer further. The middle is only 2 layers under a face's, so it isn't the bulk. It is both central layers, which dopants may share, so the sign of the vacuum's step there can depend on which the search took. The faces' water and hydroxyls start as in the undoped film. Their protons may move, and their O may be replaced or taken, but they weren't otherwise searched again. A vacancy is the undoped film's site that ends empty, so one at an adsorbed water's or hydroxyl's place means that this has filled the vacancy in the lattice. r²SCAN+rVV10 relaxed the lowest few, with every atom free and steps from PET-MAD, and the other functionals' values are single points on the lowest that keeps the phase, or failing that the lowest. For the solution energy the undoped film takes up 2 NH3 and gives off 3 H2O, with molecules as free ones at 0 K. By our own mark, a doped film keeps its phase if the bonds of the half of its cations that lie furthest from the dopants are, as vectors, within 0.16 Å of the undoped film's on average.", "known_errors": ["r²SCAN+rVV10's segregation energies, against 4 estimated from annealed surfaces (Y in ZrO2 and Al2O3, Ca in MgO and Mg in Al2O3): 143% off on average (our mark is 50%), and 3 are too large in size; 4 of 4 have the right sign. This missed our marks. Their trends across dopants, and the solution energies, are unchecked.", "The crystals' ionisation energies in HSE06, one-shot or self-consistent, against 9 from photoemission on oxides and GaN: 7% off on average (our mark is 10%), and 3 are too large in size; the changes between them are 71% off (mark 50%), and 24 of 27 go the right way. This missed our marks.", "A search with twice the effort, from another seed, found a lower form, by over 0.05 eV a cell, in 3 of 35 of the dopants' depths that keep their phase. The largest gain was 1.05 eV a cell, or 70% of their mean solution energy.", "With hydrogen on the faces, the levels depend on which of several nearly tied arrangements is lowest. In 33 of our first 94 watered films with several forms, those within 0.1 eV of each other differed by over 0.5 eV in the vacuum's step, and by up to 1.9 eV, or 30% of an ionisation energy.", "In PBEsol, Quantum ESPRESSO's energies for each area differ from VASP's by 1.1% on average, in 82 of our bare films.", "On average over the 306 of our bare Hf0.5Zr0.5O2 films that had both, one-shot HSE06 differs from self-consistent HSE06 by 0.2% in the energy for each area, +0.05 eV (+0.6%) in the ionisation energy and +0.13 eV (+2.4%) in the gap.", "A dopant's own empty level may be further off. One-shot gaps are wider than self-consistent ones by 10% in TiO2, 32% in CeO2, and within 5% of them in our other compounds that had both.", "A doped film often has several nearly tied forms, and which is lowest can change the vacuum's step by 1 eV, or as much as its whole size."], "doubts": ["Some of these results are doubtful; see the notes after them."], "thickness_at_the_crystal's_density_nm": 1.77, "segregation_energy_eV_per_N": {"about": "The film's energy with the dopants there, over that with them in its middle.", "in the top layer": {"r²SCAN+rVV10": -1.465, "r²SCAN": -1.451, "PBEsol": -1.19, "LDA": -1.184, "one-shot HSE06": -1.308, "methods_agree_on_the_sign": "yes"}, "in the second layer": {"r²SCAN+rVV10": -0.132, "r²SCAN": -0.126, "PBEsol": -0.078, "LDA": -0.067, "one-shot HSE06": -0.089, "methods_agree_on_the_sign": "yes"}}, "about_the_edges": "Against the vacuum beside each face. The film's own edges are its last filled and first empty levels, wherever in the film they lie.", "the_undoped_film's_own_edges_eV": {"r²SCAN+rVV10": {"top": {"ionisation_energy": 6.91, "electron_affinity": 2.35}, "bottom": {"ionisation_energy": 6.61, "electron_affinity": 2.05}, "gap": 4.56}, "one-shot HSE06": {"top": {"ionisation_energy": 7.68, "electron_affinity": 1.84}, "bottom": {"ionisation_energy": 7.38, "electron_affinity": 1.54}, "gap": 5.84}}, "about_the_sites": "Coordinations are Hoppe's effective ones, with their weighted bond lengths, and charges are Bader's. A vacancy's place is the undoped film's O site that is left over when the others are paired with the doped film's anions. Those often move so that two or more sites share the vacancy, and another of them, a few Å away, could then as well have been given.", "with_the_dopants": {"in the top layer": {"search": "PET-MAD relaxed 1463 starts, of which 78 left the phase, and r²SCAN+rVV10 relaxed 2. Of PET-MAD's starts, 2 came from the forms that like dopants or hosts take. The others ended +0.09 (out of the phase) eV from this one.", "r²SCAN+rVV10_change_in_the_bonds_far_from_them_A": 0.01, "that_change_in_each_layer_from_the_top_A": [0.46, 0.19, 0.06, 0.02, 0.01, 0.0], "solution_energy_eV_per_N": {"r²SCAN+rVV10": 1.286, "r²SCAN": 1.246, "PBEsol": 1.212, "LDA": 1.439, "one-shot HSE06": 1.147, "methods_agree_on_the_sign": "yes"}, "change_from_the_undoped_film_in_the_top's_vacuum_over_the_bottom's_eV": {"r²SCAN+rVV10": -0.65, "r²SCAN": -0.65, "PBEsol": -0.6, "LDA": -0.6}, "the_film's_own_edges_eV": {"r²SCAN+rVV10": {"top": {"ionisation_energy": 5.47, "electron_affinity": 1.76}, "bottom": {"ionisation_energy": 5.81, "electron_affinity": 2.1}, "gap": 3.71}, "one-shot HSE06": {"top": {"ionisation_energy": 6.13, "electron_affinity": 1.25}, "bottom": {"ionisation_energy": 6.48, "electron_affinity": 1.6}, "gap": 4.88}}, "r²SCAN+rVV10_sites": [{"what": "N", "depth_under_the_top_layer_A": -1.33, "as": "1 NH2 on 2 cations at 2.32 Å, -0.65 e"}, {"what": "O vacancy", "depth_under_the_top_layer_A": -1.96, "distances_to_those_before_A": [1.5]}, {"what": "N", "depth_under_the_top_layer_A": -2.22, "distances_to_those_before_A": [2.98, 3.17], "as": "1 NH2 on 1 cation at 2.06 Å, -0.58 e"}]}, "in the second layer": {"search": "PET-MAD relaxed 1446 starts, of which 123 left the phase, and r²SCAN+rVV10 relaxed 4. Of PET-MAD's starts, 2 came from the forms that like dopants or hosts take. The others ended +0.06, +0.07 and +0.14 eV from this one.", "r²SCAN+rVV10_change_in_the_bonds_far_from_them_A": 0.01, "that_change_in_each_layer_from_the_top_A": [0.79, 0.36, 0.08, 0.02, 0.01, 0.01], "solution_energy_eV_per_N": {"r²SCAN+rVV10": 2.619, "r²SCAN": 2.571, "PBEsol": 2.323, "LDA": 2.555, "one-shot HSE06": 2.366, "methods_agree_on_the_sign": "yes"}, "change_from_the_undoped_film_in_the_top's_vacuum_over_the_bottom's_eV": {"r²SCAN+rVV10": -0.9, "r²SCAN": -0.91, "PBEsol": -0.81, "LDA": -0.8}, "the_film's_own_edges_eV": {"r²SCAN+rVV10": {"top": {"ionisation_energy": 5.8, "electron_affinity": 1.8}, "bottom": {"ionisation_energy": 6.4, "electron_affinity": 2.4}, "gap": 4.0}, "one-shot HSE06": {"top": {"ionisation_energy": 6.4, "electron_affinity": 1.34}, "bottom": {"ionisation_energy": 7.0, "electron_affinity": 1.94}, "gap": 5.06}}, "r²SCAN+rVV10_sites": [{"what": "O vacancy", "depth_under_the_top_layer_A": 1.89}, {"what": "N", "depth_under_the_top_layer_A": 2.27, "distances_to_those_before_A": [3.22], "as": "1 N on 4 cations at 2.12 Å, -1.70 e"}, {"what": "N", "depth_under_the_top_layer_A": 2.15, "distances_to_those_before_A": [3.58, 3.49], "as": "1 N on 4 cations at 2.15 Å, -1.72 e"}]}, "in the middle": {"search": "PET-MAD relaxed 1035 starts, of which 283 left the phase, and r²SCAN+rVV10 relaxed 5. Of PET-MAD's starts, 4 came from the forms that like dopants or hosts take. The others ended +0.02, +0.04, +0.04 and +0.08 eV from this one.", "r²SCAN+rVV10_change_in_the_bonds_far_from_them_A": 0.08, "that_change_in_each_layer_from_the_top_A": [0.2, 0.43, 0.44, 0.1, 0.03, 0.01], "solution_energy_eV_per_N": {"r²SCAN+rVV10": 2.751, "r²SCAN": 2.697, "PBEsol": 2.402, "LDA": 2.622, "one-shot HSE06": 2.455, "methods_agree_on_the_sign": "yes"}, "change_from_the_undoped_film_in_the_top's_vacuum_over_the_bottom's_eV": {"r²SCAN+rVV10": -0.62, "r²SCAN": -0.62, "PBEsol": -0.55, "LDA": -0.55}, "the_film's_own_edges_eV": {"r²SCAN+rVV10": {"top": {"ionisation_energy": 5.97, "electron_affinity": 2.47}, "bottom": {"ionisation_energy": 6.29, "electron_affinity": 2.79}, "gap": 3.5}, "one-shot HSE06": {"top": {"ionisation_energy": 6.54, "electron_affinity": 2.01}, "bottom": {"ionisation_energy": 6.86, "electron_affinity": 2.33}, "gap": 4.53}}, "r²SCAN+rVV10_sites": [{"what": "N", "depth_under_the_top_layer_A": 4.99, "as": "1 N on 4 cations at 2.14 Å, -1.69 e"}, {"what": "N", "depth_under_the_top_layer_A": 6.51, "distances_to_those_before_A": [2.76], "as": "1 N on 4 cations at 2.16 Å, -1.72 e"}, {"what": "O vacancy", "depth_under_the_top_layer_A": 4.97, "distances_to_those_before_A": [3.46, 2.35]}]}}, "r²SCAN+rVV10_structure_with_the_dopants_in_the_top_layer": {"cell_A": [[7.159, 0.0, 0.0], [3.58, 6.297, 0.0], [0.0, 0.0, 34.2]], "fractional_positions": {"H": "0.9805 0.1902 0.7950; 0.9618 0.9719 0.7949; 0.3691 0.3904 0.7714; 0.6321 0.2562 0.7690; 0.9961 0.0056 0.2236; 0.4950 0.0055 0.2236; 0.5664 0.3638 0.2050; 0.0665 0.3628 0.2050", "N": "0.9508 0.0924 0.7783; 0.4946 0.3245 0.7523", "O": "0.1126 0.2942 0.7337; 0.6274 0.7465 0.7327; 0.1224 0.7363 0.7304; 0.7572 0.9975 0.6972; 0.2770 0.9453 0.6950; 0.7729 0.3843 0.6915; 0.3134 0.4041 0.6841; 0.9147 0.6264 0.6555; 0.4459 0.6244 0.6505; 0.4669 0.0591 0.6457; 0.9701 0.0680 0.6421; 0.1030 0.2960 0.6099; 0.6061 0.2834 0.6098; 0.1311 0.7200 0.6021; 0.6433 0.7185 0.6008; 0.7762 0.9489 0.5669; 0.2707 0.9488 0.5665; 0.8067 0.3826 0.5582; 0.3077 0.3851 0.5578; 0.9427 0.6118 0.5238; 0.4419 0.6140 0.5238; 0.4788 0.0402 0.5152; 0.9767 0.0413 0.5147; 0.1126 0.2717 0.4805; 0.6123 0.2718 0.4803; 0.1460 0.7047 0.4720; 0.6464 0.7052 0.4713; 0.2809 0.9352 0.4375; 0.7813 0.9351 0.4374; 0.3175 0.3603 0.4286; 0.8187 0.3608 0.4285; 0.4506 0.5946 0.3940; 0.9515 0.5947 0.3939; 0.9870 0.0234 0.3847; 0.4868 0.0235 0.3847; 0.6215 0.2544 0.3516; 0.1216 0.2544 0.3515; 0.6602 0.6763 0.3420; 0.1607 0.6762 0.3419; 0.7909 0.9148 0.3062; 0.2913 0.9148 0.3062; 0.8307 0.3362 0.2954; 0.3309 0.3362 0.2953; 0.9627 0.5721 0.2633; 0.4628 0.5723 0.2632; 0.0106 0.9757 0.2514; 0.5110 0.9757 0.2513; 0.1375 0.2234 0.2163; 0.6375 0.2239 0.2162", "Hf": "0.9780 0.0837 0.7182; 0.4405 0.1105 0.7099; 0.7860 0.4198 0.6297; 0.2917 0.4221 0.6253; 0.6278 0.7434 0.5415; 0.1247 0.7462 0.5410; 0.4666 0.0645 0.4554; 0.9659 0.0655 0.4549; 0.3086 0.3803 0.3693; 0.8087 0.3802 0.3691; 0.6542 0.6893 0.2837; 0.1545 0.6890 0.2836", "Zr": "0.9425 0.5986 0.7142; 0.4447 0.6050 0.7110; 0.7882 0.9270 0.6278; 0.2874 0.9239 0.6261; 0.1231 0.2494 0.5408; 0.6279 0.2450 0.5405; 0.4637 0.5701 0.4541; 0.9642 0.5692 0.4539; 0.3028 0.8918 0.3665; 0.8023 0.8923 0.3665; 0.1445 0.2092 0.2748; 0.6445 0.2090 0.2747"}}, "notes_on_the_results": {"doubts": ["PET-MAD hasn't shown that the film with the dopants in the second layer returns to its phase with the host's own atoms put back, so its values may include a lasting rearrangement of the host."]}, "run_times": ["a crystal's r²SCAN+rVV10 relaxation in VASP, with steps from PET-MAD (12 atoms): 246 s on 16 vCPUs (AMD EPYC).", "a search of the faces with the learned potential PET-MAD, 4 runs (72 to 84 atoms): 333 to 1,520 s each on 16 vCPUs (AMD EPYC).", "a film's r²SCAN+rVV10 relaxation in VASP, with steps from PET-MAD, 22 runs (72 to 84 atoms): 671 to 2,312 s each on 16 vCPUs (AMD EPYC, Intel Xeon).", "a search of the dopants' sites with the learned potential PET-MAD, 16 runs (83 atoms): 310 to 1,598 s each on 32 vCPUs (AMD EPYC, Intel Xeon).", "a search of the dopants' sites with the learned potential PET-MAD, 6 runs (83 atoms): 36 to 116 s each on 8 vCPUs (AMD EPYC, Intel Xeon).", "a film's single points in VASP, in r²SCAN+rVV10, r²SCAN, PBEsol and the LDA, with Bader's charges by critic2, 4 runs (83 to 84 atoms): 1,525 to 1,756 s each on 16 vCPUs (AMD EPYC, Intel Xeon).", "a film's one-shot HSE06 single point in VASP, after one in r²SCAN+rVV10, 4 runs (83 to 84 atoms): 1,478 to 2,998 s each on 32 vCPUs (AMD EPYC, Intel Xeon).", "a crystal's single points in VASP, in r²SCAN+rVV10, r²SCAN, PBEsol and the LDA, with Bader's charges by critic2 (12 atoms): 261 s on 8 vCPUs (AMD EPYC).", "a crystal's one-shot HSE06 single point in VASP, after one in r²SCAN+rVV10 (12 atoms): 313 s on 8 vCPUs (AMD EPYC).", "a molecule's r²SCAN+rVV10 relaxation in VASP, and its single points in the other functionals, 2 runs (3 to 4 atoms): 344 to 457 s each on 16 vCPUs (AMD EPYC, Intel Xeon)."]}